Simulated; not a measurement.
{"formula": "Zr3NiPt2Zn2Al", "space_group": "Amm2", "property": "electric field gradients and quadrupole couplings", "method": {"name": "r²SCAN", "program": "our DFT code", "known_error": "These runs use's own PAW data, which differ from the ground state's."}, "notes": ["The gradients are for atoms at rest. Vzz is the tensor's principal value of largest size. A coupling is the size of eQVzz/h, for the isotope's tabulated quadrupole moment Q (Stone, IAEA, INDC(NDS)-0833, 2021). A site's number counts its element's sites in the structure's order.", "Spin–orbit coupling is left out, which can move the gradients at and beside Pt. In our tests it moved some heavy elements' by next to nothing, and Bi's in Bi₂Se₃ by over half.", "We haven't compared a gradient at Pt with measurement, so the known error doesn't cover it."], "caution": "Some of these results are doubtful; see the notes after them.", "structure": {"cell": {"a": 3.495, "b": 12.347, "c": 7.035}, "sites": [["Zr", "2a", 0, 0, 0], ["Zr", "4d", 0, 0.2016, 0.4145], ["Ni", "2a", 0, 0, 0.6062], ["Pt", "4e", 0.5, 0.1632, 0.1149], ["Zn", "4e", 0.5, 0.1263, 0.7334], ["Al", "2b", 0.5, 0, 0.3684]], "relaxed_in": "r²SCAN", "starting_structure": "a calculated one from the Open Quantum Materials Database"}, "values": {"sites": {"Zr1": {"Vzz_1e21_V_per_m2": 4.26, "asymmetry": 0.51, "isotope": "91Zr", "quadrupole_coupling_size_MHz": 18.1, "highest_NQR_line_MHz": 5.2}, "Zr2": {"Vzz_1e21_V_per_m2": 3.84, "asymmetry": 0.44, "isotope": "91Zr", "quadrupole_coupling_size_MHz": 16.3, "highest_NQR_line_MHz": 4.73}, "Ni": {"Vzz_1e21_V_per_m2": -2.18, "asymmetry": 0.9, "isotope": "61Ni", "quadrupole_coupling_size_MHz": 8.55, "highest_NQR_line_MHz": 4.82}, "Pt": {"Vzz_1e21_V_per_m2": 36.5, "asymmetry": 0.1, "Vzz_axis": "along a"}, "Zn": {"Vzz_1e21_V_per_m2": 1.01, "asymmetry": 0.77, "isotope": "67Zn", "quadrupole_coupling_size_MHz": 2.97, "highest_NQR_line_MHz": 0.814}, "Al": {"Vzz_1e21_V_per_m2": -0.48, "asymmetry": 0.25, "isotope": "27Al", "quadrupole_coupling_size_MHz": 1.7, "highest_NQR_line_MHz": 0.505}}}, "ground_state": {"method": "r²SCAN", "program": "our DFT code", "energy_above_hull_meV_per_atom": 4, "magnetic_order": "none"}, "notes_on_the_results": {"notes": ["By Löwdin's projections in our DFT code, Pt's d orbitals hold 8.93 electrons, and dxy + dx²−y² − (dxz + dyz)/2 − dz² is +0.01, with z along the axis of Vzz. These counts move charge from anions to cations, so they compare only between sites with like neighbours, and to about 0.03 electron. A positive imbalance makes Vzz more positive, but uneven p orbitals, which aren't counted, often outweigh it.", "The gradient at Pt is what is left of large parts that cancel.", "The gradient at Ni is less sure than the known error says. In our repeats of gradients over 0.3 × 10²¹ V/m² that passed our other checks, our DFT code's and VASP's sizes differed by over a quarter at 17 of 48 sites of Ni, against 4% of the sites of most other elements.", "At Zr1, Zr2, Ni, Zn and Al, a coarser mesh of k-points may change the gradient by up to a quarter, or by 0.04 × 10²¹ V/m² where it is small.", "Where the asymmetry is near 1, Vzz's sign and axis say little."]}, "run_times": {"this_property": ["Our DFT code, r²SCAN single point with electric field gradients (9 atoms, 2,688 k-points): 3.3 min on 4 vCPUs (Intel Xeon).", "Our DFT code, r²SCAN single point with electric field gradients on a coarser k-mesh as a check (9 atoms, 1,248 k-points): 3.4 min on 4 vCPUs (Intel Xeon).", "Our DFT code, r²SCAN single point (9 atoms, 576 k-points): 53 s on 4 vCPUs (AMD EPYC).", "Together these used 30 vCPU-minutes."]}}